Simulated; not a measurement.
{"formula": "Mn2WGe", "space_group": "Pmmm", "property": "relaxed structure and formation energy", "method": {"name": "r²SCAN", "program": "dft", "known_error": "On magnetic metals in our tests, it missed measured formation enthalpies by 0.08 eV per atom and volumes by 2% on average. Its competing phases and elements may have used any of our builds. Put on one zero, their energies agreed within 0.13 meV per atom in nine of ten, but about one magnetic run in fifty ended in another state."}, "notes": ["A learned potential took the relaxation's first steps, and DFT finished it. No distortion of lower symmetry was looked for, except any that an order of spins or orbitals brings, so the crystal may be unstable against one.", "The values with spin–orbit coupling rest on a further run, with no atom moved and the spins started along c. All the others leave it out.", "The hull is built from a list of measured and predicted phases of these elements, in the same method. Most of those were relaxed by a learned potential and then loosely by DFT, which in a few left the potential's cell as it was.", "In our tests the cohesive energies of 22 transition metals missed by 0.4 eV per atom on average, and a compound carries its elements' errors in proportion.", "The states at the Fermi level are averaged over about 0.1 eV.", "Our list of phases has no other structure of this formula, so none was compared.", "r²SCAN can give a metal moments that are too large, or that the real one lacks, and can choose the wrong order."], "caution": "Some of these results are doubtful; see the notes after them.", "values": {"formation_energy_eV_per_atom": 0.063, "energy_above_hull_meV_per_atom": 199, "cohesive_energy_eV_per_atom": 4.51, "band_gap_eV": 0.0, "states_at_fermi_level_per_eV_per_atom": 0.49, "unenhanced_sommerfeld_coefficient_mJ_per_K2_per_mol_of_atoms": 1.14, "density_g_per_cm3": 10.92, "volume_Å3_per_atom": 13.93, "magnetic_order": "antiferromagnetic", "kind_of_order_is_decided_in_this_method": true, "net_moment_μB_per_formula_unit": 0.0, "formation_energy_with_spin_orbit_eV_per_atom": 0.069, "band_gap_with_spin_orbit_eV": 0.0, "states_at_fermi_level_with_spin_orbit_per_eV_per_atom": 0.48, "dimensions_of_bonding": 3, "is_polar": false, "nearest_neighbours_Å": {"Mn–Ge": 2.63, "Mn–W": 2.66}, "neighbours": {"Mn": "4 Ge at 2.63 Å, 4 Mn (1 at 2.65, 1 at 2.77 and 2 at 3.10 Å) and 4 W at 2.66 Å", "W": "8 Mn at 2.66 Å, 2 Ge at 2.71 Å and 4 W (2 at 3.10 and 2 at 3.32 Å)", "Ge": "8 Mn at 2.63 Å, 2 W at 2.71 Å and 2 Ge at 3.10 Å"}, "lowest_mixture_of_other_formulas": [{"formula": "Mn5Ge3", "space_group": "P6_3/mcm", "share_of_atoms": 0.4, "formation_energy_eV_per_atom": -0.193, "structure_is_from": "the Materials Project"}, {"formula": "Mn5Ge2", "space_group": "Ibam", "share_of_atoms": 0.35, "formation_energy_eV_per_atom": -0.169, "structure_is_from": "the Materials Project"}, {"formula": "W", "share_of_atoms": 0.25}], "energy_above_that_mixture_meV_per_atom": 199}, "structure": {"cell": {"a": 3.1, "b": 3.318, "c": 5.418}, "sites": [["Mn", "2q", 0, 0, 0.2558], ["W", "1f", 0.5, 0.5, 0], ["Ge", "1h", 0.5, 0.5, 0.5]], "relaxed_in": "r²SCAN", "before_relaxation": {"source": "a calculated one from the Alexandria database", "space_group": "P4/mmm", "cell": {"a": 3.003, "c": 5.701}, "sites": [["Mn", "2g", 0, 0, 0.2549], ["W", "1c", 0.5, 0.5, 0], ["Ge", "1d", 0.5, 0.5, 0.5]]}}, "notes_on_the_results": {"notes": ["The crystal's relaxation began in space group P4/mmm with 4 atoms in the primitive cell, and didn't keep that symmetry.", "The formation energy is relative to antiferromagnetic δ-Mn (lower in r²SCAN than its usual form), bcc W and diamond Ge.", "Against the structure on which the magnetic orders were first compared, the lowest one's relaxation strains the crystal by up to 4.7% and shifts atoms by up to 0.04 Å."]}, "run_times": {"relaxation_and_ground_state": ["The learned potential PET-OMat, first guess at the structure, which DFT may not use (4 atoms): 7 s on 4 vCPUs (AMD EPYC).", "r²SCAN single point, 2 runs (4 atoms, spin-polarised): 13 s (192 k-points) and 22 s (720 k-points, light settings) on 4 vCPUs (Intel Xeon).", "r²SCAN relaxation, 4 runs (4 atoms): from 9 s (810 k-points, 4 steps) to 33 s (810 k-points, spin-polarised, 8 steps) on 4 vCPUs (Intel Xeon), summing to 77 s.", "r²SCAN relaxation, 10 runs (spin-polarised): from 10 s (8 atoms, 320 k-points, 10 steps) to 46 s (8 atoms, 792 k-points, 9 steps) on 16 vCPUs, summing to 3.4 min.", "r²SCAN single point, 17 runs (light settings): from 7 s (4 atoms, 720 k-points) to 32 s (8 atoms, 360 k-points, spin-polarised) on 4 vCPUs (Intel Xeon), summing to 5.0 min.", "r²SCAN single point, 3 runs (8 atoms, spin-polarised): from 15 s (792 k-points) to 18 s (770 k-points) on 16 vCPUs (Intel Xeon), summing to 50 s.", "r²SCAN single point with band energies (8 atoms, 792 k-points, bands at 328 k-points, spin-polarised): 22 s on 16 vCPUs (Intel Xeon).", "r²SCAN single point with density of states (8 atoms, 225 k-points, 1,800-point k-mesh for the density of states, spin-polarised): 19 s on 16 vCPUs (Intel Xeon).", "r²SCAN+SOC single point with density of states (8 atoms, 225 k-points, 1,800-point k-mesh for the density of states): 47 s on 16 vCPUs (Intel Xeon).", "Together these used 2.0 vCPU-hours."]}}